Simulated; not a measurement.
{"formula": "Dy3CuGeSe7", "space_group": "P6_3", "property": "point defect", "of": {"defect": "Sb on Ge's site"}, "method": {"name": "HSE06 supercell at one k-point, with the atoms held where r²SCAN left them after a search in PBEsol, and corrected for its size", "program": "VASP 6.6.1, with our DFT code for the band gap and the permittivities, and pydefect 0.10.1 for the correction"}, "notes": ["Charges from +1 to −1 were calculated, in a supercell of 48 atoms whose images lie 10.2 Å apart. There, at one mean-value k-point, away from Γ, VASP relaxed eleven defect structures with PBEsol, and then, with r²SCAN, the best at each charge that the defect held. A relaxation stops, often at its first step in the second functional, once it is predicted to gain under 4 meV more in the first or 8 meV in the second, and that gain is counted. One that runs out of steps may have up to 50 meV left. The size correction (after Kumagai and Oba) uses a static permittivity of 16.3 to 16.6 by axis.", "Only the nearest neighbours are listed, so longer bonds may be left out.", "The remaining notes are on the crystal's structure and ground state.", "Dy is calculated as trivalent, with its 4f electrons held in the core, so their moment and levels are left out. Its PAW file is pslibrary's, regenerated with an added f projector that was set by agreement with VASP.", "r²SCAN puts Cu's and Ag's filled d levels too high, so such a compound's gap is typically 0.6 to 1.1 eV too narrow, and can close."], "caution": "Some of these results are doubtful; see the notes after them.", "values": {"host_band_gap_eV": 2.04, "stable_charges": [1, 0, -1], "transition_levels": [{"charges": "+1/0", "above_valence_band_eV": 1.23, "below_conduction_band_eV": 0.81}, {"charges": "0/-1", "above_valence_band_eV": 1.36, "below_conduction_band_eV": 0.67}]}, "structure": {"cell": {"a": 10.234, "c": 6.168}, "sites": [["Dy", "6c", 0.1411, 0.3574, 0], ["Cu", "2a", 0, 0, 0.4271], ["Ge", "2b", "1/3", "2/3", 0.5832], ["Se", "2b", "1/3", "2/3", 0.2031], ["Se", "6c", 0.0931, 0.5719, 0.746], ["Se", "6c", 0.107, 0.262, 0.4485]], "relaxed_in": "r²SCAN", "starting_structure": "a measured one from the Crystallography Open Database"}, "ground_state": {"method": "r²SCAN", "program": "our DFT code", "energy_above_hull_meV_per_atom": 7, "magnetic_order_without_4f_moments": "none"}, "notes_on_the_results": {"notes": ["VASP then ran HSE06 on three of the defect's structures and on the perfect cell, with the atoms held. Those are the states that were stable in r²SCAN or might become so, and the hybrid hasn't tested any other charge. The valence-band top is the perfect cell's highest level, moved by r²SCAN's step from its k-point to the true top, and the gap of 2.0 eV is HSE06's by our DFT code. The 4f electrons of Dy are held in the core, so any band edge, level or trapping that they would bring is left out.", "As the Fermi level rises through the gap, the defect's charge goes from +1 to 0, then −1. (+1/0) lies 1.23 eV above the valence-band top and 0.81 eV below the conduction-band bottom. (0/−1) lies 1.36 eV above the valence-band top and 0.67 eV below the conduction-band bottom.", "Counting from the valence-band top, the study from r²SCAN's energies, in the same gap, has (+1/0) at 1.14 eV; (0/−1) at 1.34 eV.", "At a charge of +1, it has 4 Se at 2.51 Å, where Ge had 4 Se at 2.36 Å. At a charge of 0, with one unpaired electron and 67% of the atoms' spin on three Se and one Sb, it has 4 Se at 2.59 Å, where Ge had 4 Se at 2.36 Å. At a charge of −1, it has 4 Se at 2.65 to 2.70 Å, where Ge had 4 Se at 2.36 Å, and lies 0.3 Å off the site.", "The charge 0 is stable by only 0.07 eV, which is within this method's error, so it may not be stable at all."], "on_the_method": {"known_error": "Twenty donors' levels were 0.13 eV from measured ones on average, but the eight deeper than 0.1 eV were 0.3 off and the worst 1.2."}}, "run_times": {"this_property": ["Our DFT code, r²SCAN single point (24 atoms, 36 k-points): 47 s on 4 vCPUs (AMD EPYC).", "Our DFT code, HSE06 single point with band energies (24 atoms, 45 k-points, bands at 2 k-points): 5.0 min on 32 vCPUs (AMD EPYC).", "Our DFT code, r²SCAN single point with band energies (24 atoms, 45 k-points, bands at 4 k-points): 56 s on 4 vCPUs (AMD EPYC).", "Our DFT code, r²SCAN DFPT Γ-point phonons, permittivity and Born charges with their ground state (24 atoms, 45 k-points, 288-point k-mesh for the field's response in a reduced basis): 59 min on 16 vCPUs (AMD EPYC).", "pydefect, finite-size charge corrections, 12 runs: 2 to 3 s each on 4 vCPUs, summing to 25 s.", "Its runs, timed or not, include those on the perfect crystal, and the semilocal search for the defect's structures."]}}